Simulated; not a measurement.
{"formula": "La2Ru5Ga9", "space_group": "I4/mmm", "property": "orbital make-up of the electronic states", "method": {"name": "r²SCAN, with Löwdin's projections of the states", "program": "our DFT code", "known_error": "In our tests on 61 crystals, our DFT code and VASP agreed within 0.05 eV on a centre and 1 point on a share nine times in ten, but another choice of orbitals often changes a share by 10 to 60% of itself, and typically moves a centre by 0.1 eV, or by 0.3 for an early metal's d and 0.7 for a metal's p."}, "notes": ["Our DFT code projects the states on free atoms' orbitals, made orthogonal by Löwdin's method, and our own script averages over energy, so counts and shares are approximate.", "A shell's centre is the mean energy of the middle 80% of its filled states, over all its element's atoms, and its marks are the means around their 10% and 90% points. Its count includes its share of the bonds, so a formally empty shell has one too.", "Energies are from the Fermi level, and states are counted down to −12 eV, or −17 for La 5d, Ga 4s and Ga 4p. A shell may have gaps between its marks, so its centre is a mean and needn't be a level. Weight in a distant band can pull a mark far out, and the centre too.", "Densities of states are of both spins, and are converged to about 5%, except beside narrow peaks and in dips. Those at the Fermi level are averaged over about 0.1 eV, so beside a steep edge they take in its tail.", "The rest of the states lies in shells that aren't named, such as most elements' outer s, or in no orbital, as between the atoms. Most metals' empty p shells aren't projected on, so their neighbours' counts and shares take in part of that weight.", "The d shell of La is wide enough to take in part of the neighbours' states, so its weight in the filled states and at the Fermi level can be too high.", "The f shell of La is empty in the free atom, so its count is mixed in from other states, and its weight in the filled states and at the Fermi level depends much on the projection."], "structure": {"cell": {"a": 6.212, "c": 13.764}, "sites": [["La", "4c", 0, 0.5, 0], ["Ru", "2a", 0, 0, 0], ["Ru", "4d", 0, 0.5, 0.25], ["Ru", "4e", 0, 0, 0.3243], ["Ga", "2b", 0, 0, 0.5], ["Ga", "16m", 0.2073, 0.2073, 0.1542]], "relaxed_in": "r²SCAN", "starting_structure": "a calculated one, made by putting other elements into a structure from the Materials Project or the Crystallography Open Database and relaxing it with the learned potential PET-OMat"}, "values": {"filled_shells": {"La 5d": {"electrons_per_atom": 2.4, "centre_eV": -2.92, "lower_mark_eV": -7.2, "upper_mark_eV": -0.6}, "La 4f": {"electrons_per_atom": 0.2, "centre_eV": -1.75, "lower_mark_eV": -4.6, "upper_mark_eV": -0.4}, "Ru 4d": {"electrons_per_atom": 7.4, "centre_eV": -2.33, "lower_mark_eV": -4.6, "upper_mark_eV": -0.9}, "Ga 4s": {"electrons_per_atom": 1.0, "centre_eV": -7.05, "lower_mark_eV": -9.8, "upper_mark_eV": -3.4}, "Ga 4p": {"electrons_per_atom": 2.0, "centre_eV": -3.73, "lower_mark_eV": -8.9, "upper_mark_eV": -1.1}}, "states_at_the_fermi_level_per_eV_per_atom": 0.25, "mean_states_per_eV_per_atom_in_ranges_from_the_fermi_level": {"−1.5 to 0 eV": 0.58, "−0.3 to 0 eV": 0.26, "0 to 0.3 eV": 0.28, "0 to 1.5 eV": 0.47}, "shares_at_the_fermi_level_percent": {"Ru 4d": 56, "Ga 4p": 25, "La 5d": 9, "Ga 4s": 3, "La 4f": 2, "the rest": 5}, "states_at_the_fermi_level_per_eV_per_atom_of_its_element": {"La 5d": 0.19, "La 4f": 0.037, "Ru 4d": 0.46, "Ga 4s": 0.015, "Ga 4p": 0.11}}, "ground_state": {"method": "r²SCAN", "program": "our DFT code", "energy_above_hull_meV_per_atom": 3, "magnetic_order": "none"}, "notes_on_the_results": {"notes": ["Within 1.5 eV of the Fermi level the density of states, per eV and atom and averaged over about 0.1 eV, is highest (1.32) at the lower end of that range. Within 1.5 eV of the Fermi level it is lowest (0.24) at +0.10 eV."]}, "run_times": {"this_property": ["Our DFT code, r²SCAN single point with density of states (16 atoms, 7×7×7 k-mesh, 12×12×12 k-mesh for the density of states): 53 s on 16 vCPUs (Intel Xeon)."]}}